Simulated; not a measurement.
{"formula": "K2VCl4F2", "space_group": "C2/m", "property": "effective masses", "method": {"name": "r²SCAN+U without spin–orbit coupling or phonons, as the bare bands' conductivity masses, averaged over each edge's carriers at 300 K", "program": "The DFT code and BoltzTraP2 26.3.1"}, "notes": ["A carrier's mass is the harmonic mean over directions.", "The distance to the next band is the least at one k-point, among the states within 0.1 eV of the edge.", "The masses are averaged over magnetic domains.", "The moments are held in their order, which a real crystal may have lost at 300 K. Another order, even of nearly the same energy, can halve or double a heavy mass.", "Values are capped at 50 mₑ. A heavier mass is only rough, and the interpolation's noise can make it far too light.", "These masses can depend strongly on the U, and with the same U two codes differed by a quarter in one of our tests. Real carriers in such a crystal may hop as small polarons, which are left out.", "The remaining notes are on the crystal's structure and ground state.", "In our tests on five chlorides and bromides, the gap in r²SCAN with a U was up to 1.5 eV too narrow. We have tested no fluoride, whose gap may be several eV too narrow.", "r²SCAN+U can choose the wrong magnetic order, or give one to a crystal that really has none.", "A U can give moments to a compound with one d electron that really has none, as it does the metal SrVO₃, and VO₂, whose ions really pair."], "caution": "Some of these results are doubtful; see the notes after them.", "values": {"electron_mass_mₑ": 20, "electron_masses_by_direction_mₑ": {"at 18° from c": 12, "at 18° from the normal to the bc plane": 21, "along b": 46}, "electron_density_of_states_mass_mₑ": 12, "effective_density_of_conduction_states_at_300_K_per_cm3": 1e+21, "distance_to_the_next_conduction_band_of_its_spin_eV": 0.01, "hole_mass_mₑ": 11, "hole_masses_by_direction_mₑ": {"along b": 4.2, "at 15° from a": 45, "at 15° from the normal to the ab plane": "over 50"}, "hole_density_of_states_mass_mₑ": 14, "effective_density_of_valence_states_at_300_K_per_cm3": 1.3e+21, "distance_to_the_next_valence_band_of_its_spin_eV": 0.1}, "structure": {"cell": {"a": 10.791, "b": 6.967, "c": 5.384, "beta": 98.48}, "sites": [["K", "4i", 0.3373, 0, 0.6901], ["V", "2a", 0, 0, 0], ["Cl", "8j", 0.1, 0.2426, 0.7973], ["F", "4i", 0.128, 0, 0.2493]], "relaxed_in": "r²SCAN+U (U = 1 eV on V)", "starting_structure": "a calculated one from the Alexandria database"}, "ground_state": {"method": "r²SCAN+U", "program": "dft", "energy_above_hull_meV_per_atom": 14, "magnetic_order": "antiferromagnetic"}, "notes_on_the_results": {"notes": ["Holes: 4.23 mₑ along b, 44.7 at 15° from a and 110 at 15° from the normal to the ab plane, with a harmonic mean of 11.2. Their density-of-states mass, with all bands and valleys, is 13.8 mₑ. At the edge's own wavevector, the next band of its spin lies 0.28 eV lower. Among the states within 0.1 eV of the edge, that vertical distance falls to about 0.10 eV.", "The gap of these bands, 1.75 eV, is well under HSE06's, 3.06, but HSE06 can overstate the gaps of such compounds, so either may be the nearer.", "The magnetic cell is twice as large as the crystal's primitive cell. That folds the bands, so the next band can be the same one, brought from another wavevector.", "The remaining notes are on the crystal's structure and ground state.", "The crystal lies 14 meV per atom above another structure of this formula, one from our own calculations in space group C2/m too but with its atoms arranged differently."], "on_the_method": {"known_error": "We have no test on magnets or on bands as narrow as its electrons' and holes', whose masses depend strongly on the functional and the U, and whose real carriers often hop as small polarons."}}, "run_times": {"this_property": ["r²SCAN+U single point with band energies, 6 runs (18 atoms, 126 k-points, spin-polarised): from 21 s (bands at 1 k-point) to 93 s (bands at 320 k-points) on 16 vCPUs (Intel Xeon), summing to 5.5 min.", "BoltzTraP2, band interpolation and Boltzmann transport (18 atoms, 14 bands, 360 irreducible k-points): 9 s on 4 vCPUs (AMD EPYC).", "Together these used 88 vCPU-minutes."]}}